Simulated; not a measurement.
{"material": "amorphous SiO₂/largely crystalline HfO₂ with an oxide layer of 50% Lu and 50% Pa", "family": "dipole layers between amorphous silica and largely crystalline hafnia", "design": {"dopant": "Lu", "codopant": "Pa", "share": 50}, "added_cations_1e14_per_cm2": {"Lu": 3.63, "Pa": 3.63}, "method": "Learned potentials made this structure. NEP89 quenched the two films, and PET-MAD relaxed them, and then, with every mass set to 25 u, melted the middle of the stack at 5000 K, held it at 3200 K for 4.5 ps, cooled it to 1400 K in 9 ps and then to 100 K, and relaxed it. r²SCAN at 500 eV (PAW, Γ point, dipole correction) then relaxed it for up to 12 steps, towards 0.12 eV/Å. Atoms tagged 0 stayed where the potentials put them, and those tagged 2 moved as one body. The undoped stacks' and crystalline oxides' values were calculated beforehand in the DFT code, with the same PAW files. A threshold shift is the vacuum step of a blank, which is the same stack with a layer of HfO₂, less this stack's.", "check_against_measurements": "This method missed its check: for six elements, differences between mean shifts were 0.32 V off, where 0.25 was allowed and predicting no change gives 0.44. That supports a large change's direction, and not its size. The other quantities are unchecked. No measured shift was compared for Lu. No measured shift was compared for Pa.", "limits": "There is no silicon channel, gate metal or fixed charge, and the layer was put at the interface by hand. The potentials have no explicit long-range electrostatics. PET-MAD's energies favour large dipoles more than r²SCAN's do, so it probably exaggerates differences between layers. The slab's free faces can set its gap. The melt's height is fixed by an assumed volume for each oxide, which the added thickness mostly repeats.", "note": "This is one small glass. Its step scatters from glass to glass by 0.6 to 1.2 V, depending on the layer, so only the mean of many is a prediction. A state's shares are as the DFT code divides it among the atoms, and another division would give other shares.", "zero_of_the_shifts": "The blank only adds HfO₂ to HfO₂, which should shift nothing, yet its vacuum step lies 0.26 ± 0.05 V from that of the stack with no layer, for an unknown cause. So the zero of these shifts is unsure by about that much, and those from the blank were mostly more negative than the measured ones.", "threshold_shift_of_all_cells_V": {"mean": 0.011, "standard_error": 0.061, "cells": 128, "mean_from_the_stack_with_no_layer": 0.276}, "r2SCAN": {"vacuum_step_hafnia_less_silica_eV": -1.853, "slab_gap_eV": 2.81, "highest_filled_state_shares": {"O": 0.79, "Si": 0.01, "Hf": 0.01, "Pa": 0.14, "Lu": 0.06}, "lowest_empty_state_shares": {"O": 0.11, "Si": 0.0, "Hf": 0.01, "Pa": 0.87, "Lu": 0.0}, "threshold_shift_V": 0.333, "largest_force_left_eV_per_angstrom": 0.09, "dopants": {"Lu": {"effective_coordination_number": 5.65, "oxygen_bond_angstrom": 2.23, "share_of_its_oxygens_on_Si": 0.52, "share_of_its_oxygens_on_Hf": 0.29}, "Pa": {"effective_coordination_number": 4.9, "oxygen_bond_angstrom": 2.153, "share_of_its_oxygens_on_Si": 0.25, "share_of_its_oxygens_on_Hf": 0.5}}, "Si_O_Si_bridges": 43, "oxygens_on_one_Si": 11, "O_O_bonds": 0}, "structure_from_the_learned_potentials": {"cell_angstrom": [10.5, 10.5, 29.0], "elements": "O Si O Si O O O Si O O Si Si O O Si Si O Si O Si O O O O O O Si O O Si Si O Si O O O O O O O O O Si O Si Si Si Si O O O O O O O O Si Si O O O O Si Si O O Si O O O O Si O O Hf O Hf O O O O O O O Hf Hf O Hf O O O O O O O O O O O Hf O Hf O O O Hf Hf O Hf O Hf O O O O Hf O O O O O Hf Hf Hf O Hf O Hf O O O O O Hf Hf O Hf Hf Hf O Hf O Hf O O O O O O O O O Pa Lu Lu Pa Pa O Lu O O Lu O O Pa O O O", "tags": "100110101110011100010110001110011100100000011001011110001000101100111110121121111111111222122111222222212111222122212121222111112221211222211122111111111111111111111111", "positions_angstrom": [[6.113, 1.129, 12.393], [8.084, 5.656, 6.809], [2.458, 1.23, 8.005], [0.477, 1.896, 11.589], [4.195, 6.128, 10.115], [4.621, 7.228, 5.714], [2.779, 2.947, 9.989], [8.967, 0.831, 7.393], [4.004, 6.778, 12.644], [5.528, 8.213, 10.623], [3.168, 2.474, 11.502], [7.81, 8.662, 7.01], [7.625, 8.585, 8.643], [8.343, 7.031, 10.651], [2.765, 0.874, 16.377], [6.525, 9.119, 9.736], [8.011, 5.58, 8.437], [2.859, 3.557, 5.976], [8.404, 7.239, 6.482], [7.79, 6.714, 12.128], [5.014, 1.647, 7.452], [8.357, 0.08, 13.201], [9.514, 2.403, 11.248], [6.356, 9.006, 6.378], [0.539, 3.223, 8.173], [4.599, 8.04, 8.177], [6.008, 2.468, 11.476], [9.271, 4.654, 10.613], [6.252, 6.133, 11.884], [5.016, 5.669, 6.128], [3.93, 6.607, 8.603], [7.352, 9.908, 10.889], [1.253, 7.382, 9.508], [1.718, 7.35, 11.049], [9.648, 1.973, 6.444], [4.716, 5.544, 7.706], [1.081, 0.998, 10.39], [10.43, 6.488, 9.161], [6.643, 5.344, 6.044], [5.637, 10.237, 8.967], [2.336, 6.854, 8.361], [2.965, 3.714, 7.587], [6.07, 1.26, 8.598], [7.221, 3.419, 11.909], [4.909, 6.899, 11.335], [10.417, 3.417, 6.655], [4.815, 8.59, 6.648], [9.864, 10.095, 12.756], [9.85, 0.458, 8.688], [9.965, 9.69, 11.198], [1.226, 7.356, 15.415], [3.498, 1.032, 12.04], [9.854, 1.554, 15.466], [3.967, 4.629, 5.381], [7.546, 1.38, 7.951], [0.984, 8.976, 9.253], [6.942, 10.195, 12.416], [3.644, 0.997, 6.863], [3.87, 9.921, 6.433], [9.304, 4.615, 6.424], [0.501, 6.049, 13.186], [1.226, 3.705, 5.672], [9.019, 5.921, 9.676], [8.86, 3.825, 11.975], [8.76, 9.914, 6.605], [3.258, 1.998, 5.616], [0.202, 10.232, 9.832], [5.896, 9.283, 13.215], [5.968, 2.196, 9.902], [4.614, 3.305, 11.897], [0.02, 9.068, 13.796], [2.073, 2.758, 8.54], [8.535, 3.054, 19.93], [3.34, 9.554, 21.797], [8.479, 4.34, 17.996], [8.629, 8.212, 19.948], [1.588, 8.44, 22.083], [1.517, 8.141, 20.033], [6.86, 8.033, 17.924], [5.074, 2.495, 19.801], [1.301, 0.541, 19.527], [3.238, 8.019, 18.02], [4.288, 4.934, 15.059], [3.465, 5.407, 17.698], [3.224, 1.73, 19.488], [3.458, 6.628, 19.525], [6.709, 5.363, 17.764], [10.339, 0.527, 23.186], [8.588, 4.624, 23.612], [5.086, 4.624, 23.619], [4.114, 10.5, 16.392], [8.59, 1.819, 23.561], [1.591, 9.878, 23.609], [2.699, 1.505, 14.899], [6.416, 0.195, 15.248], [8.831, 0.576, 19.305], [10.338, 9.554, 21.796], [8.587, 9.876, 23.612], [5.088, 7.067, 23.562], [3.34, 5.774, 23.188], [10.336, 1.777, 21.601], [3.34, 0.524, 23.188], [1.585, 7.068, 23.554], [10.228, 5.709, 17.644], [1.584, 1.82, 23.558], [10.336, 1.904, 19.529], [10.283, 6.878, 19.42], [7.37, 2.578, 17.641], [6.839, 0.525, 23.188], [3.341, 4.304, 21.797], [8.587, 3.189, 22.086], [6.638, 6.164, 14.935], [6.834, 4.305, 21.798], [3.34, 1.778, 21.606], [5.089, 9.875, 23.615], [10.478, 8.834, 15.848], [6.833, 7.028, 21.606], [6.54, 2.975, 14.578], [6.836, 9.556, 21.796], [1.659, 3.038, 19.923], [10.338, 7.027, 21.601], [8.587, 8.44, 22.085], [6.837, 5.773, 23.19], [1.835, 9.397, 18.536], [5.096, 8.157, 19.841], [8.302, 9.418, 18.304], [6.48, 0.004, 18.471], [4.991, 9.161, 17.804], [1.591, 4.626, 23.611], [3.34, 7.028, 21.604], [5.092, 1.818, 23.564], [10.326, 3.113, 17.933], [8.59, 7.066, 23.556], [5.222, 5.965, 16.375], [6.712, 6.656, 19.494], [10.34, 4.302, 21.796], [5.088, 8.437, 22.087], [1.59, 3.189, 22.084], [10.339, 5.774, 23.185], [1.548, 5.697, 19.468], [6.936, 1.732, 19.392], [8.661, 9.838, 16.381], [5.088, 3.187, 22.088], [6.837, 1.779, 21.604], [8.035, 7.927, 13.095], [0.335, 0.911, 12.901], [5.078, 5.591, 19.856], [9.701, 3.541, 13.405], [8.581, 5.704, 19.58], [2.702, 2.118, 17.485], [10.409, 8.527, 18.006], [9.037, 7.428, 15.641], [1.578, 4.446, 17.63], [4.378, 0.247, 13.918], [5.759, 4.723, 13.629], [9.734, 5.572, 14.794], [7.819, 1.694, 15.457], [1.494, 10.3, 16.65], [0.865, 2.526, 14.416], [8.358, 5.35, 12.826], [2.946, 9.184, 13.723], [7.02, 8.366, 14.994], [1.081, 4.325, 15.554], [5.102, 7.963, 16.113], [1.978, 7.542, 13.264], [8.679, 4.24, 15.965], [1.67, 2.901, 12.192], [3.652, 10.386, 18.932]]}, "structure_after_r2SCAN": {"cell_angstrom": [10.5, 10.5, 29.0], "elements": "O Si O Si O O O Si O O Si Si O O Si Si O Si O Si O O O O O O Si O O Si Si O Si O O O O O O O O O Si O Si Si Si Si O O O O O O O O Si Si O O O O Si Si O O Si O O O O Si O O Hf O Hf O O O O O O O Hf Hf O Hf O O O O O O O O O O O Hf O Hf O O O Hf Hf O Hf O Hf O O O O Hf O O O O O Hf Hf Hf O Hf O Hf O O O O O Hf Hf O Hf Hf Hf O Hf O Hf O O O O O O O O O Pa Lu Lu Pa Pa O Lu O O Lu O O Pa O O O", "tags": "100110101110011100010110001110011100100000011001011110001000101100111110121121111111111222122111222222212111222122212121222111112221211222211122111111111111111111111111", "positions_angstrom": [[6.095, 1.17, 12.376], [8.084, 5.656, 6.809], [2.458, 1.23, 8.005], [0.455, 1.902, 11.587], [4.194, 6.122, 10.114], [4.621, 7.228, 5.714], [2.76, 2.945, 9.998], [8.967, 0.831, 7.393], [3.963, 6.821, 12.627], [5.536, 8.198, 10.613], [3.141, 2.492, 11.516], [7.81, 8.662, 7.01], [7.625, 8.585, 8.643], [8.323, 7.036, 10.667], [2.608, 0.829, 16.423], [6.525, 9.12, 9.732], [8.011, 5.58, 8.437], [2.859, 3.557, 5.976], [8.404, 7.239, 6.482], [7.756, 6.728, 12.142], [5.014, 1.647, 7.452], [8.291, 0.09, 13.21], [9.495, 2.431, 11.27], [6.356, 9.006, 6.378], [0.539, 3.223, 8.173], [4.599, 8.04, 8.177], [5.999, 2.507, 11.464], [9.271, 4.683, 10.64], [6.228, 6.119, 11.907], [5.016, 5.669, 6.128], [3.93, 6.607, 8.603], [7.326, 9.919, 10.895], [1.25, 7.381, 9.506], [1.678, 7.34, 11.062], [9.648, 1.973, 6.444], [4.716, 5.544, 7.706], [1.066, 0.988, 10.406], [10.43, 6.488, 9.161], [6.643, 5.344, 6.044], [5.637, 10.237, 8.967], [2.336, 6.854, 8.361], [2.965, 3.714, 7.587], [6.07, 1.26, 8.598], [7.2, 3.473, 11.911], [4.899, 6.901, 11.334], [10.417, 3.417, 6.655], [4.815, 8.59, 6.648], [9.795, 10.104, 12.746], [9.85, 0.458, 8.688], [9.92, 9.691, 11.191], [0.967, 7.322, 15.439], [3.465, 1.056, 12.077], [9.735, 1.442, 15.446], [3.967, 4.629, 5.381], [7.546, 1.38, 7.951], [0.984, 8.976, 9.253], [6.876, 10.218, 12.407], [3.644, 0.997, 6.863], [3.87, 9.921, 6.433], [9.304, 4.615, 6.424], [0.56, 5.953, 13.272], [1.226, 3.705, 5.672], [9.012, 5.934, 9.682], [8.845, 3.855, 11.996], [8.76, 9.914, 6.605], [3.258, 1.998, 5.616], [0.187, 10.225, 9.834], [5.803, 9.31, 13.182], [5.961, 2.216, 9.894], [4.588, 3.328, 11.886], [-0.064, 9.068, 13.789], [2.073, 2.758, 8.54], [8.319, 3.007, 19.984], [3.118, 9.504, 21.843], [8.297, 4.31, 17.987], [8.428, 8.171, 19.987], [1.366, 8.39, 22.128], [1.299, 8.094, 20.076], [6.658, 7.986, 17.995], [4.866, 2.44, 19.838], [1.088, 0.495, 19.576], [3.031, 7.985, 18.062], [4.162, 4.892, 15.061], [3.259, 5.357, 17.752], [3.023, 1.655, 19.545], [3.255, 6.595, 19.566], [6.511, 5.315, 17.793], [10.117, 0.477, 23.231], [8.365, 4.574, 23.657], [4.864, 4.574, 23.665], [3.963, 10.469, 16.46], [8.368, 1.769, 23.606], [1.368, 9.828, 23.655], [2.556, 1.458, 14.945], [6.261, 0.221, 15.228], [8.627, 0.53, 19.335], [10.116, 9.504, 21.842], [8.365, 9.826, 23.657], [4.866, 7.017, 23.608], [3.118, 5.724, 23.233], [10.113, 1.727, 21.646], [3.118, 0.474, 23.234], [1.363, 7.018, 23.6], [10.065, 5.667, 17.68], [1.362, 1.77, 23.604], [10.112, 1.848, 19.585], [10.077, 6.843, 19.443], [7.218, 2.525, 17.654], [6.616, 0.475, 23.233], [3.119, 4.254, 21.842], [8.364, 3.139, 22.131], [6.475, 6.174, 14.974], [6.612, 4.255, 21.844], [3.118, 1.728, 21.651], [4.867, 9.825, 23.66], [10.289, 8.862, 15.841], [6.611, 6.978, 21.651], [6.445, 2.96, 14.567], [6.614, 9.506, 21.841], [1.457, 2.997, 19.948], [10.116, 6.977, 21.647], [8.365, 8.39, 22.131], [6.615, 5.723, 23.235], [1.619, 9.353, 18.585], [4.879, 8.108, 19.891], [8.099, 9.372, 18.333], [6.282, -0.038, 18.522], [4.793, 9.124, 17.857], [1.369, 4.576, 23.657], [3.117, 6.978, 21.65], [4.87, 1.768, 23.61], [10.119, 3.068, 18.005], [8.368, 7.016, 23.601], [5.052, 5.937, 16.394], [6.52, 6.605, 19.541], [10.117, 4.252, 21.842], [4.866, 8.387, 22.132], [1.368, 3.139, 22.13], [10.117, 5.724, 23.23], [1.346, 5.654, 19.527], [6.736, 1.704, 19.403], [8.433, 9.796, 16.397], [4.865, 3.137, 22.134], [6.615, 1.729, 21.65], [7.931, 7.954, 13.108], [0.277, 0.914, 12.896], [4.879, 5.558, 19.899], [9.643, 3.554, 13.445], [8.387, 5.659, 19.6], [2.518, 2.07, 17.54], [10.202, 8.499, 18.024], [8.871, 7.425, 15.63], [1.402, 4.358, 17.76], [4.266, 0.23, 13.939], [5.674, 4.713, 13.652], [9.698, 5.596, 14.879], [7.683, 1.667, 15.474], [1.341, 10.255, 16.693], [0.733, 2.496, 14.452], [8.376, 5.402, 12.873], [2.839, 9.156, 13.749], [6.874, 8.36, 15.0], [0.915, 4.254, 15.688], [4.933, 7.94, 16.161], [1.924, 7.494, 13.27], [8.552, 4.238, 15.969], [1.641, 2.902, 12.206], [3.443, 10.326, 18.999]]}, "run_times": ["melt and quench of 2 cells with the learned potential PET-MAD, 64 runs (168 atoms): 2,762 to 5,632 s each on 4 vCPUs (AMD EPYC, Intel Xeon).", "r²SCAN relaxation, 128 runs (168 atoms): 359 to 2,607 s each on 16 vCPUs (AMD EPYC, Intel Xeon).", "HSE06 single point, 4 runs (168 atoms): 468 to 1,078 s each on 16 vCPUs (AMD EPYC, Intel Xeon)."]}